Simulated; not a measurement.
{"material": "amorphous Si₂₅Ge₂₂Te₅₃", "family": "infrared chalcogenide glasses", "design": {"base": "Te", "second": "Ge", "second_percent": 22, "third": "Si", "third_percent": 25, "fourth": null, "fourth_percent": 0}, "nominal_atomic_percent": {"Ge": 22.0, "Si": 25.0, "Te": 53.0}, "method": "One cell of this glass, which learned potentials quenched from the melt and DFT then relaxed. One cell's values scatter about the glass's. The melts were cooled under a load, which was chosen to bring six trial glasses near their measured densities. So fast a quench leaves more disorder than a real glass has, and the composition may really crystallise or unmix. VASP then calculated the cells in r²SCAN+rVV10 at one k-point, without spin. A cell counts as relaxed if no force is over 0.15 eV/Å. A learned potential proposes how the ions follow a strain or a field, and directions in which it slides are pinned. That can leave one cell's modulus a fifth too high. The moduli are Voigt's averages, an upper bound. Neighbours are counted within 0.4 Å of the sum of their covalent radii but not across four-membered rings, and their means are over the atoms. The mean bond length averages each kind of bond's median. The formation energy is from the elements' crystals and molecules, whose runs had their own cutoff and k-meshes, with no correction. The electrons' responses are plain r²SCAN's. The spectrum is of independent electrons on a finer mesh, with the empty bands raised by HSE06's shift. Tauc's line is fitted where α is 100,000 to 400,000 per cm. The index is at 1550 nm, from that spectrum alone. The index leaves out the defects' absorption, below the Tauc gap or under 0.25 eV in r²SCAN. A nearly gapless cell's index can be a fifth from the others'.", "check_against_measurements": {"summary": "Against measurements on chalcogenide films and glasses, this method's mean error, and its root-mean-square error in a change, were: density 3% low and 4% (32 cases, and 1 with no value); Young's modulus 14% low and 20% (32 cases); index 7% high and 11% (18 cases); dielectric constant κ 4% high and 24% (8 cases, and 2 with no value); Tauc gap 22% low and 29% (27 cases). Over amorphous materials of all sorts, they were 1% high and 2% for 50 bond lengths, and 1% high and 13% for 53 coordination numbers. Between like materials the Tauc gap did no better than predicting no change. There were too few cases to judge dielectric constant κ. No formation energy or thermal conductivity was compared.", "properties": {"density": {"bar": "met", "least_change_taken_as_resolved": "10%"}, "Young's modulus": {"bar": "missed, with an error in a change of 20%, against a bar of 13% and 44% for predicting no change", "least_change_taken_as_resolved": "22%"}, "refractive index": {"bar": "missed, with an error in a change of 11%, against a bar of 3.5% and 22% for predicting no change", "least_change_taken_as_resolved": "13%"}, "mean bond length": {"bar": "missed, with an error in a change of 2.7% among films, against a bar of 2% and 22% for predicting no change", "least_change_taken_as_resolved": "4%"}, "mean coordination number": {"bar": "missed, with an error in a change of 13% (15% among films), against a bar of 10% and 69% for predicting no change", "least_change_taken_as_resolved": "17%"}}, "failed": {"Tauc gap, between like materials": "an error in a change of 29%, against a bar of 9% and 24% for predicting no change"}}, "atoms_in_the_cell": {"Ge": 22, "Si": 25, "Te": 53}, "density_g_per_cm3": 4.646, "youngs_modulus_gpa": 23.442, "mean_coordination": 2.9, "mean_bond_length_angstrom": 2.565, "formation_energy_ev_per_atom": 0.048, "static_dielectric_constant": 14.598, "refractive_index": 3.356, "tauc_gap_ev": 1.1, "bulk_modulus_gpa": 17.959, "shear_modulus_gpa": 9.14, "electronic_dielectric_constant": 10.039, "hse06_gap_between_levels_at_gamma_ev": 1.075, "failures": [], "structure_from_the_learned_potential": {"cubic_cell_side_angstrom": 14.753, "positions_angstrom": {"Ge": [[4.01, 13.116, 2.401], [11.368, 4.52, 5.628], [11.59, 4.222, 9.698], [7.269, 2.978, 5.799], [6.395, 13.859, 5.131], [0.007, 10.667, 12.345], [1.79, 12.514, 3.546], [10.495, 0.147, 6.27], [0.883, 14.603, 2.612], [10.242, 13.994, 8.688], [2.027, 8.573, 14.276], [13.254, 8.333, 1.319], [6.701, 11.524, 0.971], [3.757, 12.563, 12.73], [9.599, 13.49, 14.435], [13.835, 6.535, 7.937], [9.248, 3.996, 6.949], [8.009, 14.55, 3.41], [11.148, 11.214, 10.839], [11.32, 9.501, 0.204], [1.344, 4.582, 13.495], [9.994, 7.754, 13.834]], "Si": [[6.134, 5.174, 9.122], [10.303, 6.266, 9.461], [0.124, 7.359, 5.849], [14.287, 5.649, 12.227], [13.953, 12.645, 9.058], [0.687, 10.385, 3.506], [8.302, 5.76, 8.32], [0.765, 14.702, 6.492], [4.749, 5.575, 7.261], [5.88, 4.931, 5.294], [10.708, 4.027, 13.541], [13.427, 1.888, 14.71], [6.735, 12.484, 9.726], [8.255, 8.11, 2.034], [3.875, 10.952, 10.931], [8.002, 12.475, 7.739], [7.283, 13.363, 11.87], [1.246, 13.493, 9.788], [3.101, 12.246, 9.157], [4.977, 3.872, 11.859], [2.436, 7.525, 5.484], [2.412, 5.25, 4.983], [2.424, 13.295, 5.679], [7.258, 6.779, 4.776], [12.498, 4.068, 11.95]], "Te": [[10.155, 13.314, 4.175], [7.918, 2.397, 3.323], [9.718, 10.197, 2.156], [2.697, 2.795, 12.145], [10.229, 11.379, 7.765], [10.924, 2.069, 0.353], [0.603, 1.618, 4.619], [1.274, 1.048, 8.74], [6.492, 3.424, 13.85], [7.974, 7.896, 6.968], [9.19, 0.171, 12.141], [13.541, 14.386, 1.053], [4.137, 8.059, 7.245], [11.481, 7.656, 7.713], [9.175, 6.094, 3.278], [2.915, 0.467, 1.141], [7.055, 14.239, 1.007], [13.212, 4.001, 7.604], [13.602, 10.247, 9.816], [13.495, 13.17, 6.627], [6.56, 11.42, 5.942], [0.17, 3.664, 0.928], [14.168, 7.939, 13.45], [1.247, 13.49, 12.355], [2.316, 9.11, 11.489], [13.817, 1.925, 12.182], [6.098, 10.075, 10.205], [6.182, 8.577, 3.36], [0.669, 6.131, 10.031], [4.856, 13.986, 8.919], [8.045, 11.425, 13.346], [3.165, 6.139, 14.45], [9.827, 2.445, 9.046], [4.011, 11.271, 0.229], [8.584, 4.368, 12.26], [2.543, 11.142, 6.985], [11.998, 11.591, 13.501], [7.732, 0.312, 7.094], [4.214, 4.401, 3.443], [5.11, 6.303, 11.159], [11.457, 2.002, 4.76], [13.657, 9.455, 5.14], [10.601, 7.998, 11.311], [7.487, 7.626, 14.445], [14.412, 10.762, 1.269], [5.855, 2.743, 9.761], [5.304, 14.645, 12.798], [2.589, 8.745, 3.272], [2.631, 4.188, 7.255], [12.257, 13.811, 10.5], [11.239, 5.868, 0.386], [14.727, 5.383, 4.239], [4.137, 0.353, 5.117]]}}, "structure_relaxed_by_dft": {"cubic_cell_side_angstrom": 14.796, "positions_angstrom": {"Ge": [[4.103, 13.029, 2.42], [11.318, 4.598, 5.72], [11.657, 4.308, 9.772], [7.179, 2.902, 5.872], [6.478, 13.874, 5.1], [14.714, 10.719, 12.324], [1.842, 12.527, 3.597], [10.647, 0.151, 6.205], [0.986, 14.632, 2.648], [10.28, 14.085, 8.623], [1.931, 8.664, 14.109], [13.176, 8.309, 1.26], [6.65, 11.523, 1.025], [3.737, 12.589, 12.747], [9.616, 13.334, 14.525], [13.94, 6.592, 8.053], [9.189, 4.013, 6.972], [8.043, 14.658, 3.371], [11.104, 11.417, 10.857], [11.277, 9.552, 0.12], [1.329, 4.582, 13.593], [9.875, 7.858, 13.728]], "Si": [[6.208, 5.278, 9.19], [10.347, 6.343, 9.489], [0.184, 7.437, 5.955], [14.306, 5.622, 12.304], [14.019, 12.721, 9.045], [0.672, 10.421, 3.578], [8.362, 5.817, 8.347], [0.833, 14.746, 6.49], [4.832, 5.614, 7.297], [5.954, 4.943, 5.341], [10.687, 3.973, 13.542], [13.503, 1.854, 0.025], [6.757, 12.442, 9.76], [8.213, 8.145, 1.968], [3.822, 10.965, 10.972], [7.997, 12.437, 7.761], [7.334, 13.3, 11.907], [1.278, 13.532, 9.793], [3.122, 12.281, 9.197], [5.01, 3.99, 12.011], [2.49, 7.568, 5.537], [2.465, 5.302, 5.018], [2.492, 13.323, 5.725], [7.286, 6.8, 4.799], [12.527, 4.053, 12.026]], "Te": [[10.238, 13.414, 4.083], [7.875, 2.455, 3.329], [9.666, 10.246, 2.087], [2.726, 2.923, 12.111], [10.298, 11.452, 7.77], [11.028, 2.133, 0.449], [0.715, 1.638, 4.628], [1.361, 1.05, 8.734], [6.485, 3.55, 14.03], [8.106, 7.94, 6.951], [9.299, 14.784, 12.217], [13.656, 14.383, 1.118], [4.244, 8.105, 7.251], [11.574, 7.704, 7.733], [9.146, 6.131, 3.218], [3.069, 0.386, 1.189], [7.082, 14.243, 0.982], [13.233, 4.081, 7.632], [13.548, 10.34, 9.804], [13.58, 13.244, 6.612], [6.594, 11.425, 5.915], [0.325, 3.518, 1.0], [14.106, 7.94, 13.433], [1.217, 13.49, 12.361], [2.204, 9.113, 11.319], [13.847, 1.917, 12.283], [6.061, 10.062, 10.29], [6.193, 8.601, 3.38], [0.745, 5.967, 10.134], [4.898, 13.997, 8.956], [8.002, 11.339, 13.401], [3.055, 6.252, 14.526], [9.835, 2.563, 9.157], [3.964, 11.253, 0.179], [8.581, 3.811, 12.145], [2.56, 11.157, 7.037], [12.038, 11.676, 13.533], [7.802, 0.197, 7.158], [4.28, 4.419, 3.492], [5.12, 6.394, 11.209], [11.513, 2.107, 4.782], [13.733, 9.529, 5.269], [10.343, 8.231, 11.196], [7.379, 7.671, 14.438], [14.354, 10.745, 1.363], [5.941, 2.851, 9.906], [5.359, 14.649, 12.798], [2.586, 8.794, 3.327], [2.717, 4.242, 7.306], [12.325, 13.924, 10.466], [11.099, 5.942, 0.232], [0.0, 5.442, 4.358], [4.234, 0.331, 5.155]]}}, "run_times": ["melt and quench on a learned NEP in LAMMPS, and an anneal on PET-MAD-S 1.6, 6 runs (100 atoms): 758 to 1,034 s each on 4 vCPUs (AMD EPYC).", "r²SCAN+rVV10 relaxation in VASP, 6 runs (100 atoms): 393 to 938 s each on 16 vCPUs (AMD EPYC, Intel Xeon).", "r²SCAN response to a field in VASP, 2 runs (100 atoms): 2,132 to 3,382 s each on 16 vCPUs (AMD EPYC).", "r²SCAN+rVV10 force constants in VASP, 2 runs (100 atoms): 557 to 637 s each on 16 vCPUs (AMD EPYC, Intel Xeon).", "r²SCAN+rVV10 elastic constants in VASP, 6 runs (100 atoms): 707 to 1,062 s each on 16 vCPUs (AMD EPYC, Intel Xeon).", "HSE06 levels in VASP, 4 runs (100 atoms): 161 to 213 s each on 16 vCPUs (AMD EPYC).", "r²SCAN optical spectrum in VASP, 4 runs (100 atoms): 385 to 815 s each on 16 vCPUs (AMD EPYC, Intel Xeon).", "r²SCAN response to a field in VASP, with no result, 2 runs: 88 to 6,225 s each on 16 vCPUs (AMD EPYC)."]}